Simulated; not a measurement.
{"formula": "CoRh5", "space_group": "Pmmm", "property": "relaxed structure and formation energy", "method": {"name": "r²SCAN", "program": "dft", "known_error": "On magnetic metals in our tests, it missed measured formation enthalpies by 0.08 eV per atom and volumes by 2% on average. Its competing phases and elements may have used any of our builds. Put on one zero, their energies agreed within 0.13 meV per atom in nine of ten, but about one magnetic run in fifty ended in another state."}, "notes": ["A learned potential took the relaxation's first steps, and DFT finished it. No distortion of lower symmetry was looked for, except any that an order of spins or orbitals brings, so the crystal may be unstable against one.", "The hull is built from a list of measured and predicted phases of these elements, in the same method. Most of those were relaxed by a learned potential and then loosely by DFT, which in a few left the potential's cell as it was.", "In our tests the cohesive energies of 22 transition metals missed by 0.4 eV per atom on average, and a compound carries its elements' errors in proportion.", "The states at the Fermi level are averaged over about 0.1 eV.", "A label such as Rh1 counts that element's sites, in the structure's order.", "The formation energy is relative to ferromagnetic fcc Co (lower in r²SCAN than its usual form) and fcc Rh.", "r²SCAN puts the magnetic metals Cr, Fe and Co too low in energy beside many of their compounds, so one that has been made can seem unstable, most of all where that element is among its competing phases. In our tests, the formation energies of CoSb, Co₂P, Zr₂Co, HfCo₂, FeGe, FeSi and Cr₃Si lay about 0.1 to 0.2 eV per atom above measured ones, but those of Pt's alloys with Cr or Fe (CrPt₃, FePt, FePt₃ and Fe₃Pt) lay about as far below.", "r²SCAN can give a metal moments that are too large, or that the real one lacks, and can choose the wrong order."], "caution": "Some of these results are doubtful; see the notes after them.", "structure": {"cell": {"a": 2.671, "b": 3.75, "c": 8.006}, "sites": [["Co", "1a", 0, 0, 0], ["Rh", "1h", 0.5, 0.5, 0.5], ["Rh", "2q", 0, 0, 0.3292], ["Rh", "2t", 0.5, 0.5, 0.16]], "relaxed_in": "r²SCAN", "before_relaxation": {"source": "a calculated one from the Alexandria database", "space_group": "Pmmm", "cell": {"a": 2.702, "b": 3.782, "c": 8.06}, "sites": [["Co", "1a", 0, 0, 0], ["Rh", "1h", 0.5, 0.5, 0.5], ["Rh", "2q", 0, 0, 0.3286], ["Rh", "2t", 0.5, 0.5, 0.1595]]}}, "values": {"formation_energy_eV_per_atom": 0.031, "energy_above_hull_meV_per_atom": 40, "cohesive_energy_eV_per_atom": 5.29, "band_gap_eV": 0.0, "states_at_fermi_level_per_eV_per_atom": 1.28, "unenhanced_sommerfeld_coefficient_mJ_per_K2_per_mol_of_atoms": 3.02, "density_g_per_cm3": 11.88, "volume_Å3_per_atom": 13.36, "magnetic_order": "antiferromagnetic", "kind_of_order_is_decided_in_this_method": true, "net_moment_μB_per_formula_unit": 0.0, "dimensions_of_bonding": 3, "is_polar": false, "nearest_neighbours_Å": {"Rh–Rh": 2.56, "Co–Rh": 2.63}, "neighbours": {"Co": "10 Rh (8 at 2.63 and 2 at 2.64 Å) and 2 Co at 2.67 Å [cuboctahedron]", "Rh1": "12 Rh (2 at 2.67, 8 at 2.68 and 2 at 2.72 Å) [cuboctahedron]", "Rh2": "1 Co at 2.64 Å and 11 Rh (6 at 2.67, 4 at 2.68 and 1 at 2.73 Å) [cuboctahedron]", "Rh3": "8 Rh (1 at 2.56, 6 at 2.67 and 1 at 2.72 Å) and 4 Co at 2.63 Å [cuboctahedron]"}, "lowest_mixture_of_other_formulas": [{"formula": "Rh", "share_of_atoms": 0.691}, {"formula": "Co7Rh6", "space_group": "R-3m", "share_of_atoms": 0.309, "formation_energy_eV_per_atom": -0.029, "structure_is_from": "our own calculations"}], "energy_above_that_mixture_meV_per_atom": 40}, "notes_on_the_results": {"notes": ["Another structure of this formula, one from Alexandria in space group P-3m1, lies 5 meV per atom below the crystal. That structure has a formation energy of 0.026 eV per atom and 13.4 Å³ per atom, and is listed with 6 atoms in its primitive cell. On its own mesh of k-points, that structure's gap is zero in r²SCAN."]}, "run_times": {"relaxation_and_ground_state": ["The learned potential PET-OMat, first guess at the structure, which DFT may not use (6 atoms): 10 s on 4 vCPUs (AMD EPYC).", "r²SCAN single point, 8 runs (6 atoms): from 16 s (120 k-points, spin-polarised) to 72 s (1,120 k-points, spin-polarised) on 4 vCPUs (Intel Xeon), summing to 4.1 min.", "r²SCAN single point, 12 runs (spin-polarised): from 12 s (12 atoms, 288 k-points, light settings) to 45 s (24 atoms, 144 k-points, light settings) on 16 vCPUs (Intel Xeon), summing to 5.1 min.", "r²SCAN relaxation, 4 runs (spin-polarised): from 15 s (6 atoms, 480 k-points, 5 steps) to 54 s (12 atoms, 560 k-points, 4 steps) on 16 vCPUs, summing to 1.9 min.", "r²SCAN single point with band energies (12 atoms, 560 k-points, bands at 268 k-points, spin-polarised): 54 s on 16 vCPUs (Intel Xeon).", "Together these used 2.4 vCPU-hours."]}}